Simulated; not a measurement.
{"formula": "Bi2O3", "space_group": "P2_1/c", "property": "point defect", "of": {"defect": "interstitial H"}, "method": {"name": "r²SCAN supercell at one k-point, searched from several starting structures in PBEsol, corrected for its size, and set against HSE06's band edges", "program": "VASP 6.6.1, with our DFT code for the band edges and the permittivity, and pydefect 0.10.1 for the correction", "known_error": "This sort of defect wasn't checked systematically, but donors' levels deeper than 0.1 eV were 0.4 eV from measured ones on average, and anion vacancies' 0.6 eV; formation energies were 0.5 eV off for Schottky and Frenkel pairs, nearly all in halides, and a like calculation of neutral oxygen vacancies was 0.8 eV off."}, "notes": ["Charges from +1 to −1 were calculated, in a supercell of 60 atoms whose images lie 10.1 Å apart. There, at one mean-value k-point, away from Γ, VASP relaxed 13 defect structures with PBEsol, and then, with r²SCAN, the best at each charge that the defect held. A relaxation stops, often at its first step in the second functional, once it is predicted to gain under 4 meV more in the first or 8 meV in the second, and that gain is counted. One that runs out of steps may have up to 50 meV left. The size correction (after Kumagai and Oba) uses a static permittivity of 22 to 42 by axis.", "The band edges are HSE06's, by our DFT code, 3.4 eV apart. Aligned by the mean electrostatic potential, HSE06's valence-band top lies 0.45 eV below r²SCAN's, and its conduction-band bottom 0.18 eV above r²SCAN's, whose gap is 2.74 eV with the supercell's settings. These values leave out spin–orbit coupling, which narrows the ground state's gap by 0.28 eV. Unless it is said below, a deep level stays put while those edges move, so its depth changes by that edge's shift.", "Only its likeliest places were calculated, so a lower one may have been missed. Only the nearest neighbours are listed, so longer bonds may be left out.", "The remaining notes are on the crystal's structure and ground state.", "With spin–orbit coupling a gap in r²SCAN is usually too narrow, so it needn't be nearer the real one than the gap without."], "caution": "Some of these results are doubtful; see the notes after them.", "structure": {"cell": {"a": 5.869, "b": 8.224, "c": 7.514, "beta": 112.92}, "sites": [["Bi", "4e", 0.0239, 0.1822, 0.3624], ["Bi", "4e", 0.4588, 0.5418, 0.723], ["O", "4e", 0.2321, 0.5287, 0.991], ["O", "4e", 0.265, 0.5478, 0.373], ["O", "4e", 0.2771, 0.1964, 0.2086]], "relaxed_in": "r²SCAN", "starting_structure": "a measured one from the Crystallography Open Database"}, "values": {"stable_charges": null, "transition_levels": null, "formation_energy_with_fermi_level_at_valence_band_top_eV": null, "formation_energy_with_fermi_level_in_mid_gap_eV": null}, "ground_state": {"method": "r²SCAN", "program": "our DFT code", "energy_above_hull_meV_per_atom": 0, "magnetic_order": "none"}, "notes_on_the_results": {"notes": ["The defect's levels aren't settled, since at a charge of −1 the whole cell rearranged. Started from the same rearrangement, the perfect supercell gains nothing that matters in PBEsol, so the rearrangement is the defect's own, and reaches too far for this cell.", "The study goes on without counting those runs of the defect, so none of the numbers below is settled. As the Fermi level rises through the gap, the defect's charge goes from +1 to −1. (+1/−1) lies 2.75 eV above the valence-band top and 0.62 eV below the conduction-band bottom. It takes more than one electron at once (negative U), and there the charge 0 lies 0.14 eV higher with its electron self-trapped (and its self-interaction taken out). A missing state could only deepen the donor level.", "At a charge of +1, it has 1 O at 0.97 Å. At a charge of −1, it has 1 Bi at 1.91 Å.", "Formation energy, not settled: 0.53 eV with the Fermi level in mid-gap (−1.16 eV at the valence-band top and 0.98 eV at the conduction-band bottom), under the conditions of growth that favour the defect most, with a chemical potential, counted from the element at 0 K, of −0.71 eV for H, in equilibrium with H₂ gas at 1000 K and 1 bar. Steam and other gaseous compounds are counted only as solids at 0 K, so in a crystal that hydrogen reduces easily the true energy is higher. Where the energy is below zero, the defect would form until it had moved the Fermi level. From H₂ gas at 1000 K and 1 bar, whatever else that would form, H⁺ costs −1.16 eV with the Fermi level at the valence-band top.", "At a charge of 0 the defect can capture a hole from the valence-band top, which frees 2.90 eV. Its luminescence isn't settled, since its levels aren't, so these numbers are only for information. The atoms then move, by 5.0 amu^½ Å in mass-weighted distance, and give 1.06 eV to phonons, so the emission peaks at 1.83 eV. Of that relaxation, 0.23 eV is the correction for the cell's size, mostly for the ions' polarisation beyond it. The motion and its forces are only those within the cell. By the forces that set off that motion, the phonons' mean energy is 36 meV, and so the Huang–Rhys factor is 30. That makes the band 0.46 eV wide at half its height in the cold, and 0.59 eV at 300 K. The two states' parabolas cross 0.79 eV up, which is the classical barrier to capture without light. Any error in HSE06's gap passes into these energies. This capture is at the level (+1/0), 2.90 eV above the valence-band top and 0.47 eV below the conduction-band bottom. That isn't among the levels above, since the state at a charge of 0 misses being stable by 0.14 eV where it comes nearest. In that state the electron traps itself. 46% of its orbital is on one Bi, with 10% on another Bi nearby. The first Bi's 6 bonds to O, of 2.18 to 2.61 Å, change by between −0.16 and +0.45 Å.", "At a charge of −1 at least one starting structure didn't settle, or rearranged the whole cell, and is left out.", "These further numbers aren't settled. Another state at a charge of −1 isn't counted, since the whole cell rearranged. If it is counted, then by r²SCAN's own states, at +1, 0 and −1, without the trapped one, the uncounted state at a charge of −1 misses being stable by 0.01 eV.", "The remaining notes are on the crystal's structure and ground state.", "Without spin–orbit coupling, a wide gap in r²SCAN of an oxide of Bi is typically within about 10% of the measured edge of absorption."]}, "run_times": {"this_property": ["Our DFT code, r²SCAN single point (20 atoms, 36 k-points): 8 s on 4 vCPUs (Intel Xeon).", "Our DFT code, HSE06 single point with band energies (20 atoms, 36 k-points, bands at 4 k-points): 87 s on 16 vCPUs (AMD EPYC).", "Our DFT code, r²SCAN single point with band energies (20 atoms, 60 k-points, bands at 4 k-points): 14 s on 4 vCPUs (Intel Xeon).", "Our DFT code, r²SCAN DFPT Γ-point phonons, permittivity and Born charges with their ground state (20 atoms, 48 k-points, 48-point k-mesh for the density and further k-points of its own for the field's response): 55 s on 16 vCPUs (AMD EPYC).", "pydefect, finite-size charge corrections, 22 runs: 2 to 4 s each on 4 vCPUs, summing to 57 s.", "Its runs, timed or not, include those on the perfect crystal, and any on an element, but not those behind its hull of competing phases."]}}